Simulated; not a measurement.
{"formula": "Y2CuAu4Al3", "space_group": "P-4m2", "property": "plasma frequency and Fermi velocity", "method": {"name": "r²SCAN", "program": "The DFT code and BoltzTraP2 26.3.1", "known_error": "In our tests on 28 metals, its plasma frequencies missed the measured ones by 13% in the median and were mostly too high, most of all in the magnets Fe and FeSn, at 1.7 and 2.6 times the measured."}, "notes": ["BoltzTraP2 interpolated the bands from 4761 irreducible k-points. The sums over the Fermi surface are at 300 K, without spin–orbit coupling. The plasma frequency is Drude's, unscreened. All electrons are taken to have one mean free path λ, which isn't calculated. Correlations that make electrons heavier are left out."], "values": {"plasma_frequency_eV": 4.75, "rms_fermi_velocity_1e5_m_per_s": 5.5, "resistivity_times_mean_free_path_1e-16_ohm_m2": 12.8, "lowest_plasma_frequency_eV": 3.31, "highest_plasma_frequency_eV": 5.33, "resistivity_times_mean_free_path_along_best_axis_1e-16_ohm_m2": 10.2, "resistivity_times_mean_free_path_along_worst_axis_1e-16_ohm_m2": 27.0}, "structure": {"cell": {"a": 4.289, "c": 10.464}, "sites": [["Y", "2g", 0, 0.5, 0.2442], ["Cu", "1a", 0, 0, 0], ["Au", "1c", 0.5, 0.5, 0.5], ["Au", "1d", 0, 0, 0.5], ["Au", "2g", 0, 0.5, 0.8657], ["Al", "1b", 0.5, 0.5, 0], ["Al", "2g", 0, 0.5, 0.6325]], "relaxed_in": "r²SCAN", "starting_structure": "a calculated one from the Alexandria database"}, "ground_state": {"method": "r²SCAN", "program": "dft", "energy_above_hull_meV_per_atom": 70, "magnetic_order": "none"}, "notes_on_the_results": {"notes": ["The plasma frequency is 5.33 eV in the ab plane and 3.31 along c, with a root mean square of 4.75. On their own k-mesh, these sums have 0.55 states per eV and atom at the Fermi level.", "The resistivity times λ is 10.2 × 10⁻¹⁶ Ω m² in the ab plane and 27.0 along c, with a harmonic mean of 12.8."]}, "run_times": {"this_property": ["r²SCAN single point with band energies (10 atoms, 256 k-points, bands at 50 k-points): 28 s on 4 vCPUs (AMD EPYC).", "r²SCAN single point with band energies, 14 runs (10 atoms, 256 k-points): from 16 s (bands at 115 k-points) to 47 s (bands at 1,191 k-points) on 16 vCPUs (AMD EPYC), summing to 6.5 min.", "BoltzTraP2, band interpolation and Boltzmann transport, 5 runs (10 atoms, 8 bands): from 5 s (50 irreducible k-points) to 24 s (1,768 irreducible k-points) on 4 vCPUs (Intel Xeon), summing to 57 s.", "BoltzTraP2, band interpolation and Boltzmann transport (10 atoms, 8 bands, 4,761 irreducible k-points): 1.8 min on 32 vCPUs (Intel Xeon).", "Together these used 2.8 vCPU-hours."]}}